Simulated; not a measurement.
{"formula": "K3GaF6", "space_group": "R-3", "property": "refractive index and optical absorption", "method": {"name": "r²SCAN by independent particles, moved to HSE06's gap, without excitons, local fields, phonons or spin–orbit coupling", "program": "dft", "known_error": "In our tests on 54 crystals with direct gaps over 1.2 eV, it missed the refractive index measured below the gap by 3% on average, while Abbe numbers were about a quarter too high, and absorption near the edge was often only half the measured."}, "notes": ["The onsets rest on HSE06's gap, which is too narrow in such halides, and leave out excitons, which lower a real edge and so take back part of that error. In our tests on five, that gap lay from 1.5 eV under the measured edge of absorption to 0.3 above it.", "The remaining notes are on the crystal's structure and ground state.", "The gap of a halide in r²SCAN is typically 25 to 35% too narrow, by our tests."], "structure": {"cell": {"a": 6.229, "c": 14.44}, "sites": [["K", "3a", 0, 0, 0], ["K", "6c", 0, 0, 0.259], ["Ga", "3b", 0, 0, 0.5], ["F", "18f", 0.0606, 0.4516, 0.2426]], "relaxed_in": "r²SCAN", "starting_structure": "a calculated one from the Open Quantum Materials Database"}, "values": {"refractive_index_at_long_wavelengths": 1.4, "electronic_permittivity": 1.96, "refractive_index_at_589_nm": 1.4, "birefringence_at_long_wavelengths": 0.002, "birefringence_at_589_nm": 0.002, "abbe_number": 110, "onset_of_direct_absorption_at_1_per_μm_eV": 8.82, "onset_above_band_gap_eV": 0.36, "onset_of_direct_absorption_at_10_per_μm_eV": 9.22, "direct_absorption_at_589_nm_per_μm": 0, "efficiency_of_an_ideal_solar_cell_0.5_μm_thick_by_direct_absorption_percent": 0.0}, "ground_state": {"method": "r²SCAN", "program": "dft", "energy_above_hull_meV_per_atom": 0, "magnetic_order": "none"}, "notes_on_the_results": {"notes": ["Every transition is moved up by 1.38 eV, which makes the least direct gap 8.55 eV, as in HSE06. The band gap in HSE06 is 8.45 eV, and without phonons nothing is absorbed between the two.", "The transition across r²SCAN's least direct gap, at Γ, is forbidden or nearly so: its Kane energy 2|p|²/m is under 0.01 eV. The first transition at that point whose mean Kane energy is 1 eV or more lies 0.28 eV higher.", "The polarisations' onsets lie close together: their spread, from where one reaches 1 per μm to where all do, is 0.05 eV.", "Up to 16 eV, the mean ε₂, smoothed by 0.1 eV, has peaks of 1.2 at 11.0 eV, 2.0 at 12.8 eV, 1.7 at 13.5 eV and 1.1 at 14.8 eV."]}, "run_times": {"this_property": ["HSE06 single point with band energies (10 atoms, 3×3×3 k-mesh, bands at 3 k-points): 13 s on 16 vCPUs (Intel Xeon).", "r²SCAN single point with independent-particle optics (10 atoms, 5×5×5 k-mesh, 80 bands, k·p interpolation between the k-points): 29 s on 4 vCPUs (Intel Xeon).", "r²SCAN single point with independent-particle optics (10 atoms, 5×5×5 k-mesh, 1 k-point for the optics, 25 empty bands): 19 s on 4 vCPUs (Intel Xeon).", "Together these used 6.7 vCPU-minutes."]}}